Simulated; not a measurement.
{"formula": "In2NbCl6", "space_group": "P2_1/c", "property": "refractive index and optical absorption", "method": {"name": "r²SCAN+rVV10 by independent particles, moved to HSE06's gap, without excitons, local fields, phonons or spin–orbit coupling", "program": "dft", "known_error": "We have no test on magnets, and in our tests on 54 other crystals with direct gaps over 1.2 eV, it missed the refractive index measured below the gap by 3% on average."}, "notes": ["Spin–orbit coupling, which is left out, may change the gap and this spectrum.", "The onsets share the error of HSE06's gap. In our one test on a magnet of a 4d or 5d metal HSE06's gap was about 2 eV wider than the measured one, and in 44 magnetic insulators of 3d metals it missed by 0.7 eV on average.", "The remaining notes are on the crystal's structure and ground state.", "Without a U, the gap in r²SCAN+rVV10 of a compound with moments on an open d shell can be several times too narrow.", "r²SCAN+rVV10 can choose the wrong magnetic order, or give one to a crystal that really has none."], "caution": "Some of these results are doubtful; see the notes after them.", "structure": {"cell": {"a": 6.82, "b": 6.76, "c": 12.312, "beta": 122.67}, "sites": [["In", "4e", 0.2649, 0.0306, 0.7637], ["Nb", "2a", 0, 0, 0], ["Cl", "4e", 0.2079, -0.0023, 0.2358], ["Cl", "4e", 0.2075, 0.712, 0.0083], ["Cl", "4e", 0.3047, 0.2028, 0.0104]], "relaxed_in": "r²SCAN+rVV10", "starting_structure": "a calculated one from the Alexandria database"}, "values": {"refractive_index_at_long_wavelengths": 2.21, "electronic_permittivity": 4.89, "refractive_index_at_589_nm": 2.24, "refractive_index_at_589_nm_by_polarisation": {"at 5° from c": 1.95, "along b": 2.24, "nearly perpendicular to the bc plane": 2.5}, "birefringence_at_long_wavelengths": 0.11, "birefringence_at_589_nm": 0.542, "abbe_number": null, "onset_of_direct_absorption_at_1_per_μm_eV": 1.62, "onset_above_band_gap_eV": 0.14, "onset_of_direct_absorption_at_10_per_μm_eV": 1.65, "direct_absorption_at_589_nm_per_μm": 3.5, "efficiency_of_an_ideal_solar_cell_0.5_μm_thick_by_direct_absorption_percent": 14.9}, "ground_state": {"method": "r²SCAN+rVV10", "program": "dft", "energy_above_hull_meV_per_atom": 47, "magnetic_order": "antiferromagnetic", "kind_of_order_is_decided_in_this_method": false}, "notes_on_the_results": {"notes": ["Every transition is moved up by 1.08 eV, which makes the least direct gap 1.62 eV, as in HSE06. The band gap in HSE06 is 1.48 eV, and without phonons nothing is absorbed between the two.", "The transition across r²SCAN+rVV10's least direct gap is forbidden or nearly so: its Kane energy 2|p|²/m is under 0.01 eV. The first transition at that point whose mean Kane energy is 1 eV or more lies 2.79 eV higher. But absorption is strong just above that gap, so the transition across the least direct gap doesn't describe the edge.", "Some polarisation reaches 1 per μm at 1.62 eV, but from 1.88 to 2.03 eV none does, and only at 2.16 eV do they all. The first polarisation lies along c and the last at 17° from c, 17° apart. In between, the strongest absorption falls back to 0.00 per μm, at 1.96 eV.", "Up to 9 eV, the mean ε₂, smoothed by 0.1 eV, has 5 peaks, of which the lowest in energy and the most prominent are 3.0 at 1.7 eV, 1.9 at 3.7 eV, 5.6 at 5.8 eV and 5.8 at 7.8 eV.", "Light of 589 nm lies above the direct gap, so the index there is the real part of a complex one, which we haven't tested and which can change fast with the wavelength. The mean index rises by 0.3840 from 656 to 486 nm, for an Abbe number of 3.2, which doesn't count, since the crystal absorbs at or near those wavelengths.", "Sunlight (AM1.5G) offers 29.8 mA/cm² above the band gap of 1.48 eV, of which a film 500 nm thick on a mirror, with no reflection at its front, absorbs 14.0 by direct transitions. With only the radiative loss of a perfect absorber with that gap, a film's efficiency would be 14.9%. That is as uncertain as the absorption near the edge.", "The shift exceeds the gap that it corrects, so the strength of the absorption near the edge is uncertain. Where that absorption is strong, the index is uncertain too, even at long wavelengths. In a magnet one shift for all transitions is crude, and those within an ion's own shell, which colour many such crystals, are missing.", "A weaker band lies below the main absorption, and the onset at 1 per μm may be either's.", "The remaining notes are on the crystal's structure and ground state.", "The crystal's relaxation moved far from the starting structure.", "The magnetic order is undecided, since the lowest states are too close to rank with confidence.", "The gap depends on the order: in r²SCAN+rVV10 and on the same k-points, another state, with a net moment of 1.0 μB per formula unit, has a gap that is 0.23 eV narrower."]}, "run_times": {"this_property": ["HSE06 single point with band energies (36 atoms, 9 k-points, bands at 7 k-points, spin-polarised): 92 s on 32 vCPUs (Intel Xeon).", "r²SCAN+rVV10 single point with independent-particle optics (36 atoms, 48 k-points, 353 bands, k·p interpolation between the k-points, spin-polarised): 5.1 min on 16 vCPUs (Intel Xeon).", "r²SCAN+rVV10 single point with independent-particle optics (36 atoms, 48 k-points, 1 k-point for the optics, 74 empty bands, spin-polarised): 2.3 min on 16 vCPUs (Intel Xeon).", "Together these used 2.8 vCPU-hours."]}}